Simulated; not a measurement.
{"material": "amorphous Sn₆₇Ga₁₂W₁₁Zn₁₀ oxide", "family": "amorphous oxide semiconductors", "design": {"base": "Sn", "second": "Zn", "second_percent": 10, "third": "W", "third_percent": 11, "fourth": "Ga", "fourth_percent": 12}, "nominal_atomic_percent": {"Ga": 4.07, "O": 66.1, "Sn": 22.71, "W": 3.73, "Zn": 3.39}, "method": "One cell of this glass, which learned potentials quenched from the melt and DFT then relaxed. One cell's values scatter about the glass's. Springs kept the hot anions from pairing. So fast a quench leaves more disorder than a real glass has, and the composition may really crystallise or unmix. VASP then calculated the cells in r²SCAN+rVV10 at one k-point, without spin. A cell counts as relaxed if no force is over 0.15 eV/Å. A learned potential proposes how the ions follow a strain or a field, and directions in which it slides are pinned. That can leave one cell's modulus a fifth too high. The moduli are Voigt's averages, an upper bound. Neighbours are counted within 1.32 times the cation's usual distance to its three nearest anions, and their means are over the cations. The mean bond length averages each kind of bond's median. The formation energy is from the elements' crystals and molecules, whose runs had their own cutoff and k-meshes, with no correction. The electrons' responses are plain r²SCAN's. The spectrum is of independent electrons on a finer mesh, with the empty bands raised by HSE06's shift. Tauc's line is fitted where α is 30,000 to 200,000 per cm, and no gap is given where it ends well below the cells' lowest transitions. The index is at 633 nm, from ε∞ in a finite field, with that spectrum's dispersion.", "check_against_measurements": {"summary": "Against measurements on dense films and bulk glasses of oxides and oxynitrides, this method's mean error, and its root-mean-square error in a change, were: density 1% low and 5% (45 cases); Young's modulus 18% low and 21% (29 cases); index 1% high and 3% (34 cases); dielectric constant κ 3% low and 37% (76 cases); Tauc gap 13% low and 23% (31 cases, and 1 with no value). Over amorphous materials of all sorts, they were 1% high and 2% for 50 bond lengths, and 1% high and 13% for 53 coordination numbers. No formation energy or thermal conductivity was compared.", "properties": {"density": {"bar": "met", "least_change_taken_as_resolved": "12%"}, "Young's modulus": {"bar": "missed, with an error in a change of 21% (23% among films), against a bar of 11% and 64% for predicting no change", "least_change_taken_as_resolved": "26%"}, "refractive index": {"bar": "missed, with an error in a change of 4.1% among films, against a bar of 3.5% and 19% for predicting no change", "least_change_taken_as_resolved": "7%"}, "dielectric constant κ": {"bar": "missed, with an error in a change of 37% (45% among films), against a bar of 15% and 90% for predicting no change", "least_change_taken_as_resolved": "57%"}, "mean bond length": {"bar": "missed, with an error in a change of 2.7% among films, against a bar of 2% and 22% for predicting no change", "least_change_taken_as_resolved": "4%"}, "mean coordination number": {"bar": "missed, with an error in a change of 13% (15% among films), against a bar of 10% and 69% for predicting no change", "least_change_taken_as_resolved": "17%"}}}, "atoms_in_the_cell": {"Ga": 4, "O": 67, "Sn": 23, "W": 4, "Zn": 3}, "density_g_per_cm3": 6.75, "youngs_modulus_gpa": 117.867, "mean_coordination": 5.853, "mean_bond_length_angstrom": 2.04, "formation_energy_ev_per_atom": -1.836, "bulk_modulus_gpa": 113.246, "shear_modulus_gpa": 44.427, "failures": [], "structure_from_the_learned_potential": {"cubic_cell_side_angstrom": 10.767, "positions_angstrom": {"Ga": [[5.249, 1.679, 0.04], [4.457, 5.406, 2.232], [3.382, 10.571, 3.754], [3.187, 10.007, 0.252]], "O": [[0.005, 7.95, 7.839], [10.208, 0.557, 9.255], [10.167, 6.463, 5.246], [5.569, 4.578, 3.505], [5.378, 2.728, 5.171], [8.836, 1.743, 0.37], [10.358, 3.728, 4.073], [0.284, 5.52, 2.526], [3.695, 3.718, 1.928], [3.584, 7.975, 6.97], [3.038, 0.425, 5.506], [9.011, 2.65, 8.317], [1.922, 1.241, 7.665], [7.202, 7.057, 10.024], [8.401, 2.965, 2.953], [1.462, 10.631, 3.382], [6.811, 8.56, 4.382], [10.175, 2.214, 6.05], [7.282, 10.244, 10.199], [0.193, 6.778, 0.119], [3.136, 1.625, 3.182], [4.683, 1.83, 7.475], [8.358, 5.671, 2.936], [6.431, 8.14, 1.364], [0.418, 4.137, 7.576], [6.491, 2.427, 9.672], [10.169, 10.188, 1.146], [2.939, 5.989, 3.205], [1.825, 3.183, 5.131], [10.458, 10.571, 6.835], [5.876, 5.409, 0.933], [1.837, 4.899, 0.33], [9.261, 5.676, 8.592], [4.899, 9.98, 6.964], [3.863, 6.779, 1.012], [5.852, 1.803, 1.745], [6.492, 8.088, 7.81], [4.061, 9.965, 2.025], [4.786, 5.775, 9.177], [3.396, 4.119, 7.612], [8.678, 8.317, 6.61], [4.003, 2.913, 10.19], [5.324, 0.271, 4.133], [9.244, 8.049, 2.353], [1.347, 7.931, 3.079], [0.658, 2.602, 1.831], [6.452, 4.376, 7.448], [2.196, 9.57, 8.94], [1.763, 6.42, 8.909], [7.029, 0.322, 7.784], [9.562, 4.482, 0.562], [8.109, 3.81, 5.524], [4.166, 8.587, 4.396], [4.677, 6.026, 5.916], [7.662, 1.097, 5.2], [9.73, 9.062, 4.558], [7.6, 10.343, 2.223], [9.392, 8.587, 9.852], [1.88, 8.685, 0.567], [1.479, 8.844, 5.714], [7.184, 6.414, 5.541], [1.975, 6.009, 5.939], [4.694, 8.418, 9.983], [10.033, 1.098, 3.724], [0.707, 2.933, 9.889], [4.565, 0.149, 10.066], [2.064, 0.905, 0.399]], "Sn": [[2.579, 7.374, 4.625], [1.175, 1.901, 3.709], [0.003, 1.181, 0.343], [8.534, 7.28, 4.265], [1.799, 6.647, 1.492], [2.732, 10.077, 7.102], [2.361, 3.005, 0.576], [8.43, 7.484, 8.435], [0.166, 2.051, 7.99], [3.249, 6.091, 7.598], [5.061, 3.5, 8.557], [0.846, 8.239, 9.639], [5.792, 9.753, 8.852], [0.272, 5.053, 9.668], [5.813, 0.887, 6.109], [0.466, 4.745, 5.625], [8.131, 1.18, 9.305], [10.765, 9.394, 2.857], [8.277, 8.992, 0.795], [4.836, 2.634, 3.232], [5.885, 9.485, 2.816], [5.569, 7.895, 5.96], [6.181, 4.67, 5.439]], "W": [[8.937, 2.266, 4.749], [9.591, 4.529, 2.337], [5.482, 6.781, 10.583], [10.442, 8.938, 6.326]], "Zn": [[3.0, 2.429, 6.524], [7.781, 1.438, 1.91], [8.38, 4.264, 7.594]]}}, "structure_relaxed_by_dft": {"cubic_cell_side_angstrom": 10.723, "positions_angstrom": {"Ga": [[5.241, 1.681, 0.049], [4.444, 5.386, 2.238], [3.354, 10.512, 3.719], [3.207, 9.91, 0.2]], "O": [[0.041, 7.859, 7.776], [10.187, 0.537, 9.217], [10.137, 6.487, 5.227], [5.588, 4.565, 3.48], [5.346, 2.735, 5.166], [8.813, 1.742, 0.37], [10.292, 3.715, 4.076], [0.29, 5.463, 2.522], [3.687, 3.702, 1.935], [3.565, 7.971, 6.968], [3.0, 0.454, 5.467], [8.978, 2.614, 8.254], [1.952, 1.258, 7.655], [7.224, 7.17, 10.09], [8.356, 2.932, 2.941], [1.448, 10.575, 3.359], [6.761, 8.52, 4.386], [10.19, 2.132, 6.006], [7.239, 10.177, 10.167], [0.149, 6.752, 0.111], [3.122, 1.618, 3.139], [4.688, 1.82, 7.455], [8.302, 5.613, 2.93], [6.347, 8.047, 1.436], [0.398, 4.128, 7.524], [6.493, 2.428, 9.636], [10.13, 10.114, 1.107], [2.915, 5.964, 3.197], [1.845, 3.208, 5.079], [10.49, 10.494, 6.831], [5.847, 5.352, 0.889], [1.848, 4.895, 0.331], [9.205, 5.652, 8.569], [4.894, 9.944, 6.893], [3.856, 6.767, 1.023], [5.851, 1.766, 1.752], [6.413, 8.019, 7.815], [4.05, 9.925, 1.984], [4.809, 5.816, 9.132], [3.395, 4.116, 7.582], [8.61, 8.34, 6.631], [3.997, 2.931, 10.161], [5.304, 0.299, 4.109], [9.192, 7.978, 2.326], [1.285, 7.889, 3.064], [0.634, 2.611, 1.835], [6.423, 4.387, 7.428], [2.183, 9.543, 8.918], [1.763, 6.397, 8.892], [7.023, 0.306, 7.745], [9.513, 4.466, 0.535], [8.07, 3.748, 5.522], [4.116, 8.582, 4.36], [4.662, 6.033, 5.871], [7.643, 1.054, 5.165], [9.638, 9.041, 4.539], [7.579, 10.241, 2.201], [9.372, 8.59, 9.764], [1.862, 8.629, 0.571], [1.481, 8.82, 5.661], [7.202, 6.382, 5.553], [1.971, 6.003, 5.922], [4.625, 8.429, 9.999], [9.986, 1.07, 3.658], [0.71, 2.937, 9.839], [4.533, 0.189, 9.971], [2.067, 0.902, 0.403]], "Sn": [[2.542, 7.359, 4.586], [1.181, 1.885, 3.702], [0.017, 1.157, 0.351], [8.487, 7.243, 4.227], [1.764, 6.625, 1.48], [2.702, 10.058, 7.068], [2.35, 2.995, 0.583], [8.363, 7.446, 8.405], [0.184, 2.036, 7.958], [3.241, 6.087, 7.58], [5.05, 3.49, 8.533], [0.797, 8.234, 9.604], [5.753, 9.722, 8.814], [0.276, 5.04, 9.619], [5.813, 0.896, 6.081], [0.467, 4.75, 5.588], [8.113, 1.157, 9.271], [10.675, 9.374, 2.844], [8.198, 8.854, 0.758], [4.83, 2.61, 3.225], [5.847, 9.449, 2.82], [5.527, 7.902, 5.954], [6.164, 4.67, 5.42]], "W": [[8.923, 2.234, 4.733], [9.544, 4.479, 2.31], [5.449, 6.784, 10.587], [10.396, 8.866, 6.292]], "Zn": [[3.009, 2.435, 6.471], [7.785, 1.379, 1.915], [8.346, 4.238, 7.567]]}}, "run_times": ["melt and quench on the learned potential PET-MAD-S 1.6 (with VASP's single points, to correct its pressure), 6 runs (98 to 103 atoms): 2,792 to 6,091 s each on 16 vCPUs (AMD EPYC, Intel Xeon).", "r²SCAN+rVV10 relaxation in VASP, 6 runs (98 to 103 atoms): 744 to 5,204 s each on 16 vCPUs (AMD EPYC, Intel Xeon).", "r²SCAN response to a field in VASP, 4 runs (99 to 103 atoms): 1,552 to 4,259 s each on 16 vCPUs (AMD EPYC, Intel Xeon).", "r²SCAN+rVV10 force constants in VASP, 4 runs (99 to 103 atoms): 1,482 to 2,287 s each on 16 vCPUs (AMD EPYC).", "r²SCAN+rVV10 elastic constants in VASP, 6 runs (98 to 103 atoms): 2,189 to 4,382 s each on 16 vCPUs (AMD EPYC, Intel Xeon).", "HSE06 levels in VASP, 4 runs (99 to 103 atoms): 292 to 1,147 s each on 16 vCPUs (AMD EPYC, Intel Xeon).", "r²SCAN optical spectrum in VASP, 4 runs (99 to 103 atoms): 1,634 to 3,009 s each on 16 vCPUs (AMD EPYC)."]}